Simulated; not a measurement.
{"formula": "RhI3", "space_group": "C2/m", "property": "relaxed structure and formation energy", "method": {"name": "r²SCAN+rVV10", "program": "our DFT code", "known_error": "On layered crystals in our tests, it missed measured formation enthalpies by 0.08 eV per atom and volumes by 1.9% on average. Its competing phases and elements may have used any of our builds. Put on one zero, their energies agreed within 0.13 meV per atom in nine of ten, but about one magnetic run in fifty ended in another state."}, "notes": ["A learned potential took the relaxation's first steps, and DFT finished it. No distortion of lower symmetry was looked for, except any that an order of spins or orbitals brings, so the crystal may be unstable against one.", "The values with spin–orbit coupling rest on a further run, with no atom moved. All the others leave it out. In our tests on six compounds, our DFT code and VASP differed by 0.01 eV per atom on average in the coupling's effect on the formation energy.", "The hull is built from a list of measured and predicted phases of these elements, in the same method. Most of those were relaxed by a learned potential and then loosely by DFT, which in a few left the potential's cell as it was.", "In our tests the cohesive energies of 22 transition metals missed by 0.4 eV per atom on average, and a compound carries its elements' errors in proportion.", "A label such as I1 counts that element's sites, in the structure's order.", "The formation energy is relative to fcc Rh and solid I₂.", "Our list of phases has no other structure of this formula, so none was compared.", "The relaxed crystal is itself among the listed phases, one from the Materials Project.", "In our tests on compounds of Rh, Ir, Pd, Pt or Au with oxygen or a halogen, the gap in r²SCAN+rVV10 was typically 30 to 50% narrower than HSE06's, which may itself be too wide.", "With spin–orbit coupling a gap in r²SCAN+rVV10 is usually too narrow, so it needn't be nearer the real one than the gap without."], "values": {"formation_energy_eV_per_atom": -0.355, "energy_above_hull_meV_per_atom": 0, "cohesive_energy_eV_per_atom": 2.9, "band_gap_eV": 1.15, "gap_is_direct": false, "least_direct_gap_eV": 1.26, "density_g_per_cm3": 6.17, "volume_Å3_per_atom": 32.55, "magnetic_order": "none", "formation_energy_with_spin_orbit_eV_per_atom": -0.342, "band_gap_with_spin_orbit_eV": 1.0, "least_direct_gap_with_spin_orbit_eV": 1.06, "dimensions_of_bonding": 2, "is_polar": false, "nearest_neighbours_Å": {"Rh–I": 2.67}, "neighbours": {"Rh": "6 I (4 at 2.67 and 2 at 2.68 Å) [RhI₆ octahedron, angles 85 to 93°]", "I1": "2 Rh at 2.68 Å (94° apart)", "I2": "2 Rh at 2.67 Å (95° apart)"}, "shortest_distances_of_other_pairs_Å": {"Rh–Rh": 3.92}, "lowest_mixture_of_other_formulas": [{"formula": "RhI2", "space_group": "P4_2/mnm", "share_of_atoms": 0.75, "formation_energy_eV_per_atom": -0.16, "structure_is_from": "the Materials Project"}, {"formula": "I2", "share_of_atoms": 0.25}], "energy_above_that_mixture_meV_per_atom": -236}, "measured": ["Measured: density 6.4 g/cm³ (monoclinic, 298 K).", "Measured: density 6.4 g/cm³.", "Measured: formation enthalpy -40 kcal/mol, or -0.434 eV/atom (298 K).", "Measured: formation enthalpy -40 kcal/mol (298 K).", "Measured: optical gap 1.2 eV (powder)."], "structure": {"cell": {"a": 6.799, "b": 11.774, "c": 6.837, "beta": 107.87}, "sites": [["Rh", "4g", 0, 0.1666, 0], ["I", "4i", 0.2187, 0, 0.234], ["I", "8j", 0.2471, 0.3238, 0.2309]], "relaxed_in": "r²SCAN+rVV10", "before_relaxation": {"source": "a calculated one from the Materials Project", "space_group": "C2/m", "cell": {"a": 6.866, "b": 11.893, "c": 7.108, "beta": 107.15}, "sites": [["Rh", "4g", 0, 0.1666, 0], ["I", "4i", 0.2118, 0, 0.2228], ["I", "8j", 0.2458, 0.3216, 0.222]]}}, "notes_on_the_results": {"notes": ["Through its 6 I, Rh shares edges with 3 Rh.", "The strongest bonds, judged by their lengths, form layers, and the shortest contact between those is I–I at 4.06 Å.", "No moments survive from a start with parallel spins.", "The band gap is indirect, from the zone-boundary point k = (0, 1, 0) to a point near k = (0.17, 0.97, 0.37). The least direct gap lies at the zone-boundary point k = (0, 1, 0). Here k is in the reciprocal axes of the conventional cell."]}, "run_times": {"relaxation_and_ground_state": ["Our DFT code, r²SCAN+rVV10 single point, 2 runs (8 atoms): 5 s (3×3×3 k-mesh) and 20 s (32 k-points, spin-polarised) on 4 vCPUs (Intel Xeon).", "Our DFT code, r²SCAN+rVV10 relaxation (8 atoms, 32 k-points, 6 steps): 27 s on 4 vCPUs (Intel Xeon).", "Our DFT code, r²SCAN+rVV10 relaxation (8 atoms, 160 k-points, 4 steps): 10 s on 16 vCPUs (AMD EPYC).", "Our DFT code, r²SCAN+rVV10 single point with band energies (8 atoms, 32 k-points, bands at 68 k-points): 9 s on 16 vCPUs (Intel Xeon).", "Our DFT code, r²SCAN+rVV10 single point with band energies, 2 runs (8 atoms, 32 k-points): 10 s (bands at 34 k-points) and 15 s (bands at 54 k-points) on 4 vCPUs (Intel Xeon).", "Our DFT code, r²SCAN+rVV10+SOC single point with band energies, 2 runs (8 atoms, 3×3×3 k-mesh): 5 s (bands at 11 k-points) and 13 s (with a search for the band edges over many further k-points) on 16 vCPUs.", "Together these used 15 vCPU-minutes."]}}